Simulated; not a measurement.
{"fragment": "CH2CH", "formula": "C2H3", "face": "C54-TiSi₂(131)", "about": "Part of a network of reactions for the thermal atomic layer deposition of TiSi2 on itself. The slab was cut from the crystal at rev-vdW-DF2's lattice (a = 4.805, b = 8.267, c = 8.541 Å), and is 7.5 Å thick, with its lowest 50% of atoms held and Si and Ti outermost. In rev-vdW-DF2 its surface energy is 10% above that of the lowest face that was tried, (111), at chemical potentials midway between those of the film's equilibria with its two neighbouring solids. In rev-vdW-DF2's tests of this slab with Cl, CO and an adatom, a finer k-mesh than the energies' moved an energy of adsorption by up to 0.01 eV (0.8%), a wider cell (where the site was the same) by 0.008 eV (0.5%), and more held layers by 0.01 eV (0.7%), where the percentages are of those energies' mean size. By rev-vdW-DF2's static energies this ending would take up more Si even at the film's Si-poor limit, so a lone fragment here binds to a face that would probably be partly covered. The film is taken to be this form of the crystal, though it may grow in another, or be amorphous.", "method": "Plane-wave PAW DFT. rev-vdW-DF2 made the structures and vibrations, from starts that learned potentials proposed, and r²SCAN+rVV10, optB88-vdW and RPBE are single points on those structures. optB88-vdW is close kin to rev-vdW-DF2, so their agreement shows little, and RPBE has no dispersion, so it binds large fragments too weakly. A star marks what is adsorbed. Each fragment is alone in its cell on a clean face, where a film that grows is crowded and rough. Energies are electronic, with no zero-point energy unless they say so. The slab is Ti24Si48, with its lowest 36 atoms held, in a cell of 1.11 nm² by 22.5 Å, with a dipole correction. Its k-mesh is 2×2 shifted for structures and 3×3 shifted for energies, which are extrapolated from a Gaussian smearing of 0.2 eV. Each energy had a search for lower electronic states. rev-vdW-DF2's also tested for a magnet, and the other methods have spin only where it found one. Free molecules and solids were relaxed in rev-vdW-DF2 too, in cells and meshes of their own, and each method has one cutoff for them and the slab. Atoms count as bonded within 1.22 times the sum of their covalent radii plus 0.1 Å, and hollows of different stacking aren't told apart. Wavenumbers are with the slab held still, so by the reduced mass the stretch of a bond to one of its atoms is too low, by up to about half where that atom is much the lighter.", "search": "The learned potential PET-MAD relaxed 40 starts, which were made by docking it at random sites. It then tried 16 changes to the lowest. Another learned potential relaxed 96 more starts. DFT relaxed 5 of the proposed structures.", "known_errors": ["Against 9 binding energies of H, O and small molecules on Ru, Rh and Ir, derived from measurements, the mean absolute error was 0.33 eV (29% of the mean size) in rev-vdW-DF2, 0.49 (43%) in r²SCAN+rVV10, 0.33 (29%) in optB88-vdW and 0.29 (25%) in RPBE. In rev-vdW-DF2, all of them were too strong. RPBE's error is mostly that of NH₃ and two alkanes, which it binds too weakly or not at all. In rev-vdW-DF2, 7 differences between them of over 0.2 eV (0.61 on average) were 25% off, and 100% had the right sign. So rev-vdW-DF2 missed our pass mark (0.2 eV and 25%, with differences under 50% off and 85% right in sign). Trends between faces are barely tested. No measured case had a halogen, a precursor or a large ligand, or was on Mo or a compound.", "A random 75 early fragments were searched again, about three times as hard and from another seed. In rev-vdW-DF2 that found a state over 0.1 eV lower (3% of a mean formation energy) in 6 of them, by at most 0.8 eV. The larger ones among them had had about 50 to 65 starts on PET-MAD, where later ones have 112."], "formation_energy_eV": {"reaction": "2 CH4(g) → CH2CH* + 2.5 H2(g)", "rev-vdW-DF2": 1.24, "r²SCAN+rVV10": 1.4, "optB88-vdW": 1.24, "RPBE": 2.04, "range": "0.80 eV, 54% of their mean size (0.16 eV without RPBE)", "signs": "agree"}, "in_rev-vdW-DF2": {"bonded": "C to 1 Si and 2 Ti; H to 1 Ti; C to 1 Ti", "bonds_to_the_slab_Å": {"C1–Si(s)": [1.87], "C1–Ti(s)": [2.22, 2.33], "H2–Ti(s)": [2.0], "C3–Ti(s)": [2.21]}, "own_bonds_Å": {"C1–H2": 1.13, "C1–C3": 1.43, "C3–H4": 1.1, "C3–H5": 1.09}, "bader_charge_e": -1.31, "bader_charges_e": {"C1": -1.08, "H2": -0.01, "C3": -0.28, "H4": 0.03, "H5": 0.03}, "work_function_eV": {"clean": 4.38, "with_it": 4.33}, "d_band_centre_of_the_bonded_atoms_when_clean_eV": 1.09, "largest_move_of_a_slab_atom_Å": 0.16, "wavenumbers_cm-1": "171 259 323 401 472 532 684 760 990 1186 1306 1396 2588 2986 3064", "poses_and_their_eV_above_it_on_the_structures_mesh": [["C to 1 Si and 2 Ti; H to 1 Ti; C to 1 Ti", 0.0], ["C to 2 Si and 1 Ti; C to 1 Si", 0.25], ["C to 1 Si and 1 Ti; C to 1 Ti", 0.28], ["C to 2 Si; C to 1 Si and 1 Ti; H to 1 Ti", 0.45], ["C to 1 Si and 1 Ti; C to 1 Si", 0.64]], "structure_Å": "C1 0.00 0.00 1.14; H2 -0.29 -1.07 1.39; C3 -0.57 0.97 2.02; H4 -1.36 0.62 2.71; H5 0.03 1.80 2.41; Ti(s) -0.38 -1.34 -0.59; Ti(s) -1.34 1.55 0.03; Si(s) 1.38 0.47 -0.04"}, "run_times": ["a search for a fragment's poses with the learned potential PET-MAD (77 atoms): 159 s on 16 vCPUs (AMD EPYC).", "relaxations with a learned potential, and not DFT (77 atoms): 14 s on one shared H100.", "rev-vdW-DF2 relaxation of a slab, 6 runs (72 to 77 atoms): 31 to 89 s each on 16 vCPUs (AMD EPYC, Intel Xeon).", "rev-vdW-DF2 single point on a slab, with a search for lower electronic states, 3 runs (72 to 77 atoms): 17 to 817 s each on 16 vCPUs (AMD EPYC, Intel Xeon).", "r²SCAN+rVV10 single point on a slab, with a search for lower electronic states, 2 runs (72 to 77 atoms): 97 to 122 s each on 16 vCPUs (AMD EPYC, Intel Xeon).", "optB88-vdW single point on a slab, with a search for lower electronic states, 2 runs (72 to 77 atoms): 25 to 41 s each on 16 vCPUs (AMD EPYC).", "RPBE single point on a slab, with a search for lower electronic states, 2 runs (72 to 77 atoms): 29 to 38 s each on 16 vCPUs (Intel Xeon).", "rev-vdW-DF2 force constants of an adsorbate by finite differences in the DFT code (77 atoms): 441 s on 16 vCPUs (Intel Xeon)."]}